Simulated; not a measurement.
{"formula": "Ag2ZnSiTe4", "space_group": "I-4", "property": "infrared spectrum", "method": {"name": "r²SCAN+rVV10, from the harmonic vibrations at Γ and the Born charges, with the response to a field in r²SCAN", "program": "dft", "known_error": "In our tests of r²SCAN on 200 measured infrared and Raman lines of 41 crystals, half of the frequencies were within 1.6% and nine in ten within 7%, soft ones worst, but no intensity was compared with a measurement."}, "notes": ["By symmetry, the optical modes are 3A, seen in Raman spectra alone; and 6B + 6E, seen in both Raman and infrared spectra.", "The lines are at their harmonic, transverse frequencies. Stability away from Γ wasn't calculated. Only some are described one by one, mostly the strongest. Intensities are areas, averaged over directions and for a mole of the formula as it's written. A relative one has the largest as 100. Brackets give the direction of the field that is absorbed. Only the main shares of the kinetic energy are given. A line with no motion named may still stretch bonds.", "The values leave out spin–orbit coupling.", "The remaining notes are on the crystal's structure and ground state.", "r²SCAN+rVV10 puts Cu's and Ag's filled d levels too high, so such a compound's gap is typically 0.6 to 1.1 eV too narrow, and can close.", "With spin–orbit coupling a gap in r²SCAN+rVV10 is usually too narrow, so it needn't be nearer the real one than the gap without."], "structure": {"cell": {"a": 6.303, "c": 11.82}, "sites": [["Ag", "2a", 0, 0, 0], ["Ag", "2c", 0, 0.5, 0.25], ["Zn", "2b", 0, 0, 0.5], ["Si", "2d", 0, 0.5, 0.75], ["Te", "8g", 0.2242, 0.2593, 0.627]], "relaxed_in": "r²SCAN+rVV10", "starting_structure": "a calculated one, made by putting other elements into a structure from the Materials Project or the Crystallography Open Database and relaxing it with the learned potential PET-OMat"}, "values": {"infrared_active_lines": 12, "strongest_line_cm-1": 336, "its_intensity_km_per_mol": 499, "total_intensity_km_per_mol": 1149, "highest_polar_longitudinal_frequency_cm-1": 347, "lines": [{"frequency_cm-1": 25, "symmetry": "E (⊥ c)", "relative_intensity": 0, "raman_active": true, "kinetic_energy": "Ag 52%, Te 43%"}, {"frequency_cm-1": 115, "symmetry": "E (⊥ c)", "relative_intensity": 14, "raman_active": true, "kinetic_energy": "Ag 56%, Te 34%"}, {"frequency_cm-1": 131, "symmetry": "B (∥ c)", "relative_intensity": 8, "raman_active": true, "kinetic_energy": "Te 45%, Ag 35%, Zn 19%"}, {"frequency_cm-1": 133, "symmetry": "B (∥ c)", "relative_intensity": 6, "raman_active": true, "kinetic_energy": "Te 72%, Ag 26%"}, {"frequency_cm-1": 140, "symmetry": "E (⊥ c)", "relative_intensity": 3, "raman_active": true, "kinetic_energy": "Te 58%, Ag 41%"}, {"frequency_cm-1": 180, "symmetry": "E (⊥ c)", "relative_intensity": 35, "raman_active": true, "kinetic_energy": "Zn 60%, Te 39%", "motion": "stretches Zn–Te"}, {"frequency_cm-1": 180, "symmetry": "B (∥ c)", "relative_intensity": 15, "raman_active": true, "kinetic_energy": "Te 49%, Zn 49%", "motion": "stretches Zn–Te"}, {"frequency_cm-1": 336, "symmetry": "E (⊥ c)", "relative_intensity": 100, "raman_active": true, "kinetic_energy": "Si 89%", "motion": "stretches Si–Te"}, {"frequency_cm-1": 338, "symmetry": "B (∥ c)", "relative_intensity": 48, "raman_active": true, "kinetic_energy": "Si 89%", "motion": "stretches Si–Te"}], "all_absorbing_lines_cm-1": [25, 50, 61, 71, 115, 131, 133, 140, 180, 180, 336, 338], "their_relative_intensities": [0, 0, 0, 2, 14, 8, 6, 3, 35, 15, 100, 48]}, "ground_state": {"method": "r²SCAN+rVV10", "program": "dft", "energy_above_hull_meV_per_atom": 1, "magnetic_order": "none"}, "notes_on_the_results": {"notes": ["The Born charges, as means over directions and each element's atoms, are 1.08 for Ag, 2.12 for Zn, 2.40 for Si and −1.67 for Te."]}, "run_times": {"this_property": ["r²SCAN+rVV10 finite-difference Γ-point phonons with their ground state (8 atoms, 5×5×5 k-mesh): 7.2 min on 16 vCPUs (AMD EPYC).", "r²SCAN DFPT permittivity and Born charges with their ground state (8 atoms, 5×5×5 k-mesh, 6×6×6 k-mesh for the field's response in a reduced basis): 3.4 min on 16 vCPUs (Intel Xeon).", "Together these used 2.8 vCPU-hours."]}}